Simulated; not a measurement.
{"molecule": "Ga(NCO)3", "what": "The cross section and rate for the ionisation of tris(isocyanato)gallium by electrons, with its polarisability, in the gas", "formula": "C3GaN3O3", "ligands": {"NCO": "isocyanato"}, "about": "Each species is calculated as one molecule in vacuum, in its lowest form found. Molecules are chosen to fill series, and some have never been made.", "series": ["The ions of M(NCO)3, in the gas", "The ions of GaX3, in the gas", "The ions of GaMe₃₋ₙ(NCO)ₙ, in the gas", "The ions of Ga(NCO)ₙ, in the gas"], "method": {"structure": "The lowest form found of the neutral, a singlet, from starts that the learned potential OrbMol-v2 proposed. It was relaxed in ωB97X-D3(BJ), in PySCF.", "cross_section": "The binary-encounter-Bethe (BEB) model of Kim and Rudd (Phys. Rev. A 50, 3954), a formula with no fitted constant, on the binding and kinetic energies of Hartree–Fock orbitals from PySCF 2.15.1. Those are in def2-TZVP. The level with the largest share (100%) of the orbital that ωB97X-D3(BJ)'s ion lacks is moved to ωB97M-V's vertical ionisation energy, as is any that lies above that, and the others keep Hartree–Fock's energies, which are often too deep. The rates depend strongly on those levels, so they're rougher than the peak. It's the total over all the ions that a collision gives, but leaves out excitation followed by autoionisation. Orbitals of like energies are listed together. Atoms beyond Ne have that basis uncontracted, and SBKJC core potentials, after Huo and Kim (Chem. Phys. Lett. 319, 576). Ionisation from those cores is left out.", "on_G₀W₀'s_levels": "The same sum, on ωB97X-D3(BJ)'s orbitals in that basis, with their binding energies from PySCF's G₀W₀ (density-fitted, by analytic continuation), and with no level moved. Each estimates a band of the photoelectron spectrum, without spin–orbit coupling, though beyond about 20 eV a real band often breaks up into satellites. Levels that DFT puts deeper than 40 eV only keep DFT's energies, and are marked so. A level's make-up is Löwdin's, in the free atoms' orbitals.", "dipole_and_polarisability": "ωB97M-V without its VV10 term, in PySCF, with all electrons in x2c-TZVPPall and diffuse functions. The polarisability is the electronic part alone, from the dipole in small static fields."}, "checks_against_measurements": ["On 13 measured peak cross sections of main-group molecules (etchants, CO2 and halides of Si, Ga, Ge and Sn), BEB on Hartree–Fock's levels is off by a mean of 1.54 Å² (20.6%), and it misses the limits that were set beforehand (20% in values, 50% in their differences, and 85% of those with the right sign). Its mean signed error is -9.8%, and its largest is 3.71 Å². Its differences between related molecules are 38% off, and 10 of the 11 that are clearly not zero have the right sign. On those 13, BEB on G₀W₀'s levels is off by 22.7%, and misses the limits too. On 7 more (alcohols, oxides of nitrogen and C2H2), which are too few to judge, the two are off by 12.5% and 20.6%, or 16.1% and 19.5% with a rough value for SiMe4.", "The rates, and the cross sections away from the peak, aren't checked.", "On 240 measured photoelectron bands up to 20 eV, of 50 small closed-shell molecules with no metal (matched in order), G₀W₀ is off by a mean of 0.24 eV (1.6%) and at most 1.0 eV, which passes the limit of 3% that was set beforehand. On 58 measured first bands of closed shells, many with heavy atoms, G₀W₀ is off by a mean of 0.15 eV (1.3%) and at most 0.5 eV, which passes the limit of 3% that was set beforehand. Radicals' aren't checked.", "On 16 measured polarisabilities (of hydrides, halides, three metallocenes and OsO4), ωB97M-V is off by a mean of 0.31 Å³ (3.6%), which passes the limit of 6% that was set beforehand, as do its trends. It had no case like this one, so this counts as unchecked."], "vertical_ionisation_energy_eV": {"ωB97M-V": 11.46, "PBE0-D3(BJ)": 10.92, "r²SCAN-D4": 10.5, "B2GP-PLYP-D3(BJ)": 11.33}, "Hartree–Fock_orbitals_[binding_eV,kinetic_eV,electrons]": [[12.6, 52.0, 4, "moved to the ionisation energy"], [12.9, 53.3, 6], [13.3, 47.4, 2], [18.0, 48.4, 12], [19.0, 58.0, 4], [20.1, 67.6, 2], [20.7, 70.6, 4], [22.2, 51.0, 2], [33.6, 195.4, 6], [34.4, 351.9, 4], [35.1, 209.5, 6], [40.3, 75.2, 6], [125.5, 166.6, 6], [181.4, 88.5, 2], [310.7, 435.9, 6], [424.5, 601.8, 6], [561.2, 794.4, 6]], "BEB_cross_section_Å²": {"12 eV": 0.0735, "15 eV": 0.925, "20 eV": 2.89, "30 eV": 7.23, "50 eV": 11.6, "70 eV": 13.3, "100 eV": 13.8, "200 eV": 12.1, "500 eV": 7.77, "1000 eV": 4.93}, "its_peak": {"eV": 98, "Å²": 13.8}, "BEB_rate_coefficient_for_Maxwellian_electrons_m³_per_s": {"kT = 2 eV": {"value": 1.2e-16, "with_the_methods'_highest_and_lowest_ionisation_energies": [1.2e-16, 1.8e-16]}, "kT = 3 eV": {"value": 1.3e-15, "with_the_methods'_highest_and_lowest_ionisation_energies": [1.3e-15, 1.6e-15]}, "kT = 5 eV": {"value": 1.1e-14, "with_the_methods'_highest_and_lowest_ionisation_energies": [1.1e-14, 1.2e-14]}, "kT = 10 eV": {"value": 7e-14, "with_the_methods'_highest_and_lowest_ionisation_energies": [7e-14, 7.5e-14]}}, "on_G₀W₀'s_levels": {"G₀W₀_levels_[binding_eV,kinetic_eV,electrons,make-up]": [[11.7, 56.2, 4, "59% N 2p, 38% O 2p"], [12.0, 57.4, 6, "57% N 2p, 37% O 2p"], [12.4, 50.1, 2, "51% N 2p, 39% O 2p"], [16.2, 56.0, 4, "37% O 2p, 27% C 2p"], [16.4, 47.0, 8, "41% O 2p, 37% C 2p"], [17.0, 59.0, 4, "37% O 2p, 31% N 2p"], [17.7, 71.0, 2, "66% O 2p, 21% O 2s"], [18.2, 71.1, 4, "37% O 2p, 22% N 2p"], [20.0, 51.3, 2, "53% N 2p, 25% Ga 4s"], [28.1, 319.8, 6, "88% Ga 3d"], [28.4, 353.3, 4, "99% Ga 3d"], [29.5, 83.7, 6, "43% N 2s, 23% C 2p"], [34.4, 76.4, 6, "55% O 2s"], [107.4, 165.5, 6, "100% Ga 3p", "DFT's"], [158.2, 87.8, 2, "99% Ga 3s", "DFT's"], [283.8, 435.2, 6, "99% C 1s", "DFT's"], [393.2, 601.3, 6, "100% N 1s", "DFT's"], [524.6, 793.7, 6, "100% O 1s", "DFT's"]], "BEB_cross_section_Å²": {"12 eV": 0.0462, "15 eV": 1.15, "20 eV": 3.79, "30 eV": 8.65, "50 eV": 13.6, "70 eV": 15.3, "100 eV": 15.8, "200 eV": 13.7, "500 eV": 8.76, "1000 eV": 5.54}, "its_peak": {"eV": 94, "Å²": 15.8}, "BEB_rate_coefficient_for_Maxwellian_electrons_m³_per_s": {"kT = 2 eV": 1.6e-16, "kT = 3 eV": 1.7e-15, "kT = 5 eV": 1.4e-14, "kT = 10 eV": 8.5e-14}, "agreement": "Its first level, at 11.67 eV, is 2% above ωB97M-V's vertical ionisation energy. Its peak is 15% above that on Hartree–Fock's levels, and its rate at kT = 3 eV is 28% above theirs."}, "in_ωB97M-V": {"dipole_moment_D": 0.03, "mean_polarisability_Å³": 12.9}, "atoms_in_ωB97X-D3(BJ)_Å": "Ga 0.000 0.000 0.000; O -2.676 0.278 -2.901; C -1.858 0.482 -2.099; N -1.011 0.768 -1.290; O 1.987 3.219 1.144; C 1.561 2.143 1.021; N 1.166 1.006 0.951; O 0.720 -3.476 1.733; C 0.316 -2.614 1.065; N -0.150 -1.772 0.337", "run_times": ["ωB97X-D3(BJ) relaxations of a neutral species, with its vibrations, and its single points in four functionals and with spin–orbit coupling, and its ions at that structure, its Hartree–Fock orbitals and its dipole in small fields, in PySCF (10 atoms): 1,720 s on 8 vCPUs (AMD EPYC).", "ωB97X-D3(BJ) single points of a neutral and its cation, with the neutral's Hartree–Fock orbitals and G0W0 levels, in PySCF (10 atoms): 144 s on 8 vCPUs (Intel Xeon)."]}